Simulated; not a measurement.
{"material": "amorphous Sc₀.₉Nd₀.₁O₁.₂₉N₀.₁₄ on GaN", "family": "amorphous insulators on GaN and silicon carbide", "design": {"channel": "GaN", "host": "Sc", "guest": "Nd", "share": 0.1, "nitrogen": 0.1}, "what": "one periodic stack of amorphous Sc₀.₉Nd₀.₁O₁.₂₉N₀.₁₄ and GaN(0001), with two interfaces", "formula": "Ga120Nd5Sc43H18N128O69", "method": "Quenched from the melt with the learned potential PET-MAD, and partly relaxed in r²SCAN (our DFT code) with the channel's inner planes held. The barriers use this stack's line-up, HSE06 edges for the channel, and dielectric-dependent PBE0 edges for the vibrating glass. The channel is two mirrored halves, whose backs are capped with hydrogen and face each other across a gap.", "check_against_measurements": {"summary": "Barriers for holes were compared with 18 photoemission values from three groups, mostly of simple oxides on GaN. A change of insulator within one group's values was 0.63 eV off, against 1.03 eV for predicting no change, but among the metal oxides alone it was hardly better than predicting no change. Barriers for electrons failed the same check (1.6 eV off, no better than no change), and oxynitrides, the interface's own dipole and the other properties are unchecked.", "properties": {"barrier for holes": {"bar": "missed, with an error in a change of 0.63 eV, where 0.5 was allowed and predicting no change gives 1.03", "least_change_taken_as_resolved": "0.65 eV"}}, "failed": {"barrier for electrons": "an error in a change of 1.63 eV, against a bar of 0.50 and 1.60 for predicting no change"}}, "known_limit": "Against 12 measured cases on GaN and SiC, ten of this method's conduction edges were within about 0.8 eV, as often high as low. MgO's was about 3 eV too low, and that of an oxide of Al and Ti 1.5 eV too high. So a change in the barrier for electrons between insulators was no better than predicting none. Where our DFT code holds a lanthanide's 4f shell in the core, it uses pslibrary's PAW files with an added f projector. That projector was set by agreement with VASP, so a repeat in VASP isn't wholly independent.", "caveats": ["The learned potential treated Nd as La. DFT has Nd with its 4f shell in the core, so the edges leave out any 4f levels.", "By our own rule, a cell is partly crystallised if its cations' strongest Bragg peak is over half a perfect crystal's. Glassy ones have 0.15 to 0.4 of it, and some lie between.", "The hybrid's gaps of these glasses can miss those of real films by about 2 eV either way. Silica's is 9.9 eV against a measured 8.9 (Afanas'ev and Stesmans, 2000), and MgO's barriers on GaN are 2.3 eV for holes and 0.1 for electrons, against a measured 1.2 and 2.8 (Supardan and colleagues, 2019)."], "quench_ps": 13.8, "partly_crystallised": false, "strongest_bragg_peak_of_the_cations": 0.23, "barriers_ev": {"electrons": 1.549, "holes": 0.046}, "r2scan_gap_at_one_k_point_ev": 1.51, "largest_force_left_ev_angstrom": 0.094, "structure_from_learned_potential": {"lattice_angstrom": [[9.567, 5.524, 0.0], [-9.567, 5.524, 0.0], [0.0, 0.0, 47.167]], "sites_fractional": [["Ga", 0.9972, 0.4993, 0.5956], ["Ga", 0.1631, 0.8343, 0.5957], ["Ga", 0.9975, 0.9999, 0.5866], ["Ga", 0.1639, 0.3316, 0.5954], ["Ga", 0.3301, 0.6656, 0.5948], ["Ga", 0.3356, 0.1656, 0.5952], ["Ga", 0.4991, 0.4989, 0.596], ["Ga", 0.6616, 0.8293, 0.5959], ["Ga", 0.4925, 0.993, 0.5958], ["Ga", 0.6643, 0.3333, 0.5933], ["Ga", 0.832, 0.6655, 0.5955], ["Ga", 0.8293, 0.1641, 0.5973], ["N", 0.1635, 0.6667, 0.5819], ["N", 0.3294, 0.9979, 0.5811], ["N", 0.1668, 0.1667, 0.5813], ["N", 0.3312, 0.4987, 0.5817], ["N", 0.4972, 0.8304, 0.5813], ["N", 0.4981, 0.3345, 0.5807], ["N", 0.6656, 0.6651, 0.5821], ["N", 0.8284, 0.9969, 0.5812], ["N", 0.6619, 0.162, 0.5823], ["N", 0.8335, 0.5005, 0.5809], ["N", 0.9971, 0.8322, 0.5807], ["N", 0.9962, 0.3306, 0.5823], ["Ga", 0.1663, 0.6665, 0.5402], ["Ga", 0.3331, 0.9997, 0.54], ["Ga", 0.1692, 0.1689, 0.5391], ["Ga", 0.3337, 0.5003, 0.5402], ["Ga", 0.4994, 0.8331, 0.54], ["Ga", 0.5, 0.3341, 0.5397], ["Ga", 0.6664, 0.6662, 0.5404], ["Ga", 0.8303, 0.9997, 0.5392], ["Ga", 0.6658, 0.1656, 0.5405], ["Ga", 0.8337, 0.5001, 0.5398], ["Ga", 0.9999, 0.8311, 0.5389], ["Ga", 0.9992, 0.3329, 0.5405], ["N", 0.0, 0.5, 0.5262], ["N", 0.1667, 0.8333, 0.5262], ["N", 0.0, 0.0, 0.5262], ["N", 0.1667, 0.3333, 0.5262], ["N", 0.3333, 0.6667, 0.5262], ["N", 0.3333, 0.1667, 0.5262], ["N", 0.5, 0.5, 0.5262], ["N", 0.6667, 0.8333, 0.5262], ["N", 0.5, 0.0, 0.5262], ["N", 0.6667, 0.3333, 0.5262], ["N", 0.8333, 0.6667, 0.5262], ["N", 0.8333, 0.1667, 0.5262], ["Ga", 0.0, 0.5, 0.4847], ["Ga", 0.1667, 0.8333, 0.4847], ["Ga", 0.0, 0.0, 0.4847], ["Ga", 0.1667, 0.3333, 0.4847], ["Ga", 0.3333, 0.6667, 0.4847], ["Ga", 0.3333, 0.1667, 0.4847], ["Ga", 0.5, 0.5, 0.4847], ["Ga", 0.6667, 0.8333, 0.4847], ["Ga", 0.5, 0.0, 0.4847], ["Ga", 0.6667, 0.3333, 0.4847], ["Ga", 0.8333, 0.6667, 0.4847], ["Ga", 0.8333, 0.1667, 0.4847], ["N", 0.1667, 0.6667, 0.4712], ["N", 0.3333, 1.0, 0.4712], ["N", 0.1667, 0.1667, 0.4712], ["N", 0.3333, 0.5, 0.4712], ["N", 0.5, 0.8333, 0.4712], ["N", 0.5, 0.3333, 0.4712], ["N", 0.6667, 0.6667, 0.4712], ["N", 0.8333, 1.0, 0.4712], ["N", 0.6667, 0.1667, 0.4712], ["N", 0.8333, 0.5, 0.4712], ["N", 0.0, 0.8333, 0.4712], ["N", 1.0, 0.3333, 0.4712], ["Ga", 0.1667, 0.6667, 0.4297], ["Ga", 0.3333, 1.0, 0.4297], ["Ga", 0.1667, 0.1667, 0.4297], ["Ga", 0.3333, 0.5, 0.4297], ["Ga", 0.5, 0.8333, 0.4297], ["Ga", 0.5, 0.3333, 0.4297], ["Ga", 0.6667, 0.6667, 0.4297], ["Ga", 0.8333, 1.0, 0.4297], ["Ga", 0.6667, 0.1667, 0.4297], ["Ga", 0.8333, 0.5, 0.4297], ["Ga", 0.0, 0.8333, 0.4297], ["Ga", 1.0, 0.3333, 0.4297], ["N", 0.0, 0.5, 0.4161], ["N", 0.1667, 0.8333, 0.4161], ["N", 0.0, 0.0, 0.4161], ["N", 0.1667, 0.3333, 0.4161], ["N", 0.3333, 0.6667, 0.4161], ["N", 0.3333, 0.1667, 0.4161], ["N", 0.5, 0.5, 0.4161], ["N", 0.6667, 0.8333, 0.4161], ["N", 0.5, 0.0, 0.4161], ["N", 0.6667, 0.3333, 0.4161], ["N", 0.8333, 0.6667, 0.4161], ["N", 0.8333, 0.1667, 0.4161], ["Ga", 0.0, 0.5, 0.3746], ["Ga", 0.1667, 0.8333, 0.3746], ["Ga", 0.0, 0.0, 0.3746], ["Ga", 0.1667, 0.3333, 0.3746], ["Ga", 0.3333, 0.6667, 0.3746], ["Ga", 0.3333, 0.1667, 0.3746], ["Ga", 0.5, 0.5, 0.3746], ["Ga", 0.6667, 0.8333, 0.3746], ["Ga", 0.5, 0.0, 0.3746], ["Ga", 0.6667, 0.3333, 0.3746], ["Ga", 0.8333, 0.6667, 0.3746], ["Ga", 0.8333, 0.1667, 0.3746], ["N", 0.1667, 0.6667, 0.361], ["N", 0.3333, 1.0, 0.361], ["N", 0.1667, 0.1667, 0.361], ["N", 0.3333, 0.5, 0.361], ["N", 0.5, 0.8333, 0.361], ["N", 0.5, 0.3333, 0.361], ["N", 0.6667, 0.6667, 0.361], ["N", 0.8333, 1.0, 0.361], ["N", 0.6667, 0.1667, 0.361], ["N", 0.8333, 0.5, 0.361], ["N", 0.0, 0.8333, 0.361], ["N", 1.0, 0.3333, 0.361], ["H", 0.3333, 1.0, 0.3394], ["H", 0.1667, 0.1667, 0.3394], ["H", 0.3333, 0.5, 0.3394], ["H", 0.5, 0.8333, 0.3394], ["H", 0.6667, 0.6667, 0.3394], ["H", 0.6667, 0.1667, 0.3394], ["H", 0.8333, 0.5, 0.3394], ["H", 0.0, 0.8333, 0.3394], ["H", 1.0, 0.3333, 0.3394], ["Ga", 0.0048, 0.5016, 0.9977], ["Ga", 0.17, 0.8333, 0.0017], ["Ga", 0.9964, 0.9943, 0.9974], ["Ga", 0.1698, 0.3371, 0.0], ["Ga", 0.3438, 0.6741, 0.9983], ["Ga", 0.3358, 0.1722, 0.9986], ["Ga", 0.5018, 0.4996, 0.997], ["Ga", 0.6704, 0.8373, 0.0077], ["Ga", 0.5075, 0.007, 0.9985], ["Ga", 0.6716, 0.3363, 0.0025], ["Ga", 0.8349, 0.6645, 0.0007], ["Ga", 0.8386, 0.1696, 0.0043], ["N", 0.1733, 0.6682, 0.0132], ["N", 0.3391, 0.0052, 0.0124], ["N", 0.1652, 0.1651, 0.0121], ["N", 0.3393, 0.5025, 0.0126], ["N", 0.5053, 0.8423, 0.0142], ["N", 0.5021, 0.3368, 0.0131], ["N", 0.6662, 0.6659, 0.0126], ["N", 0.8379, 0.0007, 0.0156], ["N", 0.6686, 0.168, 0.0148], ["N", 0.8401, 0.5026, 0.0142], ["N", 0.0007, 0.832, 0.0137], ["N", 0.0064, 0.3386, 0.0144], ["Ga", 0.1671, 0.666, 0.0546], ["Ga", 0.3345, 0.0013, 0.0545], ["Ga", 0.1663, 0.1663, 0.0541], ["Ga", 0.3343, 0.5003, 0.0543], ["Ga", 0.4984, 0.8344, 0.0558], ["Ga", 0.4995, 0.3337, 0.0548], ["Ga", 0.6661, 0.6641, 0.0555], ["Ga", 0.8359, 0.0013, 0.0567], ["Ga", 0.6659, 0.1661, 0.0558], ["Ga", 0.8355, 0.5005, 0.0553], ["Ga", 0.0002, 0.8337, 0.055], ["Ga", 0.0022, 0.3358, 0.0554], ["N", 0.0, 0.5, 0.0686], ["N", 0.1667, 0.8333, 0.0686], ["N", 0.0, 0.0, 0.0686], ["N", 0.1667, 0.3333, 0.0686], ["N", 0.3333, 0.6667, 0.0686], ["N", 0.3333, 0.1667, 0.0686], ["N", 0.5, 0.5, 0.0686], ["N", 0.6667, 0.8333, 0.0686], ["N", 0.5, 0.0, 0.0686], ["N", 0.6667, 0.3333, 0.0686], ["N", 0.8333, 0.6667, 0.0686], ["N", 0.8333, 0.1667, 0.0686], ["Ga", 0.0, 0.5, 0.1101], ["Ga", 0.1667, 0.8333, 0.1101], ["Ga", 0.0, 0.0, 0.1101], ["Ga", 0.1667, 0.3333, 0.1101], ["Ga", 0.3333, 0.6667, 0.1101], ["Ga", 0.3333, 0.1667, 0.1101], ["Ga", 0.5, 0.5, 0.1101], ["Ga", 0.6667, 0.8333, 0.1101], ["Ga", 0.5, 0.0, 0.1101], ["Ga", 0.6667, 0.3333, 0.1101], ["Ga", 0.8333, 0.6667, 0.1101], ["Ga", 0.8333, 0.1667, 0.1101], ["N", 0.1667, 0.6667, 0.1237], ["N", 0.3333, 1.0, 0.1237], ["N", 0.1667, 0.1667, 0.1237], ["N", 0.3333, 0.5, 0.1237], ["N", 0.5, 0.8333, 0.1237], ["N", 0.5, 0.3333, 0.1237], ["N", 0.6667, 0.6667, 0.1237], ["N", 0.8333, 1.0, 0.1237], ["N", 0.6667, 0.1667, 0.1237], ["N", 0.8333, 0.5, 0.1237], ["N", 0.0, 0.8333, 0.1237], ["N", 1.0, 0.3333, 0.1237], ["Ga", 0.1667, 0.6667, 0.1652], ["Ga", 0.3333, 1.0, 0.1652], ["Ga", 0.1667, 0.1667, 0.1652], ["Ga", 0.3333, 0.5, 0.1652], ["Ga", 0.5, 0.8333, 0.1652], ["Ga", 0.5, 0.3333, 0.1652], ["Ga", 0.6667, 0.6667, 0.1652], ["Ga", 0.8333, 1.0, 0.1652], ["Ga", 0.6667, 0.1667, 0.1652], ["Ga", 0.8333, 0.5, 0.1652], ["Ga", 0.0, 0.8333, 0.1652], ["Ga", 1.0, 0.3333, 0.1652], ["N", 0.0, 0.5, 0.1788], ["N", 0.1667, 0.8333, 0.1788], ["N", 0.0, 0.0, 0.1788], ["N", 0.1667, 0.3333, 0.1788], ["N", 0.3333, 0.6667, 0.1788], ["N", 0.3333, 0.1667, 0.1788], ["N", 0.5, 0.5, 0.1788], ["N", 0.6667, 0.8333, 0.1788], ["N", 0.5, 0.0, 0.1788], ["N", 0.6667, 0.3333, 0.1788], ["N", 0.8333, 0.6667, 0.1788], ["N", 0.8333, 0.1667, 0.1788], ["Ga", 0.0, 0.5, 0.2203], ["Ga", 0.1667, 0.8333, 0.2203], ["Ga", 0.0, 0.0, 0.2203], ["Ga", 0.1667, 0.3333, 0.2203], ["Ga", 0.3333, 0.6667, 0.2203], ["Ga", 0.3333, 0.1667, 0.2203], ["Ga", 0.5, 0.5, 0.2203], ["Ga", 0.6667, 0.8333, 0.2203], ["Ga", 0.5, 0.0, 0.2203], ["Ga", 0.6667, 0.3333, 0.2203], ["Ga", 0.8333, 0.6667, 0.2203], ["Ga", 0.8333, 0.1667, 0.2203], ["N", 0.1667, 0.6667, 0.2338], ["N", 0.3333, 1.0, 0.2338], ["N", 0.1667, 0.1667, 0.2338], ["N", 0.3333, 0.5, 0.2338], ["N", 0.5, 0.8333, 0.2338], ["N", 0.5, 0.3333, 0.2338], ["N", 0.6667, 0.6667, 0.2338], ["N", 0.8333, 1.0, 0.2338], ["N", 0.6667, 0.1667, 0.2338], ["N", 0.8333, 0.5, 0.2338], ["N", 0.0, 0.8333, 0.2338], ["N", 1.0, 0.3333, 0.2338], ["H", 0.3333, 1.0, 0.2555], ["H", 0.1667, 0.1667, 0.2555], ["H", 0.3333, 0.5, 0.2555], ["H", 0.5, 0.8333, 0.2555], ["H", 0.6667, 0.6667, 0.2555], ["H", 0.6667, 0.1667, 0.2555], ["H", 0.8333, 0.5, 0.2555], ["H", 0.0, 0.8333, 0.2555], ["H", 1.0, 0.3333, 0.2555], ["O", 0.6412, 0.5721, 0.9021], ["N", 0.9553, 0.9646, 0.9584], ["O", 0.1451, 0.8379, 0.6896], ["N", 0.1453, 0.52, 0.7987], ["Sc", 0.1068, 0.6655, 0.8181], ["O", 0.0387, 0.1201, 0.8621], ["Sc", 0.249, 0.8023, 0.7197], ["Sc", 0.2895, 0.8229, 0.6586], ["O", 0.8947, 0.913, 0.6783], ["O", 0.8213, 0.6491, 0.9611], ["O", 0.2228, 0.9555, 0.9066], ["O", 0.821, 0.1317, 0.635], ["O", 0.2141, 0.0932, 0.8256], ["O", 0.7433, 0.0885, 0.6957], ["Sc", 0.5818, 0.9318, 0.7171], ["O", 0.7584, 0.8778, 0.8907], ["Sc", 0.1474, 0.4769, 0.6557], ["Sc", 0.3428, 0.17, 0.7274], ["O", 0.1469, 0.8377, 0.6345], ["O", 0.7379, 0.3483, 0.6873], ["O", 0.1664, 0.6356, 0.9042], ["O", 0.0382, 0.3862, 0.6922], ["O", 0.0217, 0.8638, 0.8589], ["Sc", 0.9998, 0.9906, 0.8273], ["Sc", 0.7118, 0.1946, 0.9433], ["O", 0.9373, 0.6256, 0.7926], ["O", 0.7878, 0.9133, 0.8159], ["Sc", 0.5339, 0.4988, 0.8654], ["Nd", 0.5303, 0.1614, 0.6627], ["Sc", 0.2062, 0.1055, 0.8794], ["O", 0.6334, 0.0894, 0.753], ["O", 0.3157, 0.4816, 0.7512], ["O", 0.823, 0.6336, 0.6903], ["Sc", 0.9873, 0.8069, 0.6647], ["O", 0.9905, 0.2926, 0.751], ["O", 0.0267, 0.5055, 0.9593], ["Sc", 0.8243, 0.4922, 0.6541], ["O", 0.1732, 0.3424, 0.9594], ["O", 0.318, 0.6604, 0.6351], ["Sc", 0.2161, 0.0215, 0.7836], ["Sc", 0.4455, 0.964, 0.7721], ["O", 0.8423, 0.1643, 0.9661], ["N", 0.7945, 0.2146, 0.8596], ["O", 0.5233, 0.3222, 0.7422], ["O", 0.3434, 0.1821, 0.9585], ["O", 0.2487, 0.6639, 0.6878], ["O", 0.7697, 0.8958, 0.7435], ["O", 0.6715, 0.6077, 0.7389], ["Sc", 0.2782, 0.5945, 0.8738], ["O", 0.936, 0.6991, 0.9058], ["O", 0.0099, 0.9309, 0.7873], ["O", 0.8546, 0.6679, 0.6341], ["O", 0.338, 0.3632, 0.8041], ["Sc", 0.4862, 0.4649, 0.7695], ["O", 0.603, 0.7904, 0.6911], ["Nd", 0.5567, 0.7063, 0.9288], ["Sc", 0.3832, 0.9429, 0.8303], ["Sc", 0.758, 0.7757, 0.7093], ["Sc", 0.6222, 0.2244, 0.8709], ["N", 0.3934, 0.6958, 0.96], ["O", 0.4565, 0.9657, 0.6344], ["Sc", 0.6414, 0.2764, 0.7733], ["Sc", 0.4251, 0.2472, 0.826], ["O", 0.0262, 0.2077, 0.8088], ["O", 0.3912, 0.2412, 0.6886], ["O", 0.5325, 0.6524, 0.7888], ["Sc", 0.4805, 0.6593, 0.6575], ["O", 0.1559, 0.6133, 0.743], ["Sc", 0.3173, 0.3393, 0.9329], ["O", 0.6433, 0.8182, 0.6348], ["O", 0.1706, 0.8514, 0.9623], ["N", 0.1177, 0.4167, 0.8609], ["N", 0.8158, 0.3333, 0.7986], ["O", 0.4219, 0.8068, 0.7457], ["O", 0.1588, 0.1765, 0.9154], ["O", 0.3395, 0.5223, 0.913], ["O", 0.6712, 0.3479, 0.6321], ["O", 0.9946, 0.4961, 0.6357], ["O", 0.2996, 0.983, 0.7455], ["Sc", 0.8559, 0.2832, 0.7111], ["O", 0.6901, 0.3403, 0.9638], ["Sc", 0.1984, 0.3081, 0.8406], ["Sc", 0.9897, 0.8134, 0.943], ["O", 0.4315, 0.9441, 0.6944], ["Sc", 0.3376, 0.33, 0.656], ["Nd", 0.7977, 0.7332, 0.7796], ["O", 0.469, 0.6442, 0.8577], ["Sc", 0.3308, 0.0091, 0.9431], ["N", 0.4575, 0.1249, 0.7971], ["Nd", 0.8204, 0.0767, 0.776], ["Sc", 0.1635, 0.3148, 0.7752], ["Sc", 0.7013, 0.4639, 0.7172], ["Sc", 0.1223, 0.78, 0.8835], ["O", 0.9498, 0.5391, 0.8484], ["O", 0.4278, 0.0876, 0.8598], ["O", 0.4948, 0.8717, 0.8086], ["O", 0.5201, 0.0351, 0.9578], ["Sc", 0.5868, 0.7622, 0.8244], ["O", 0.6293, 0.4461, 0.7922], ["O", 0.3548, 0.1845, 0.6335], ["Sc", 0.3275, 0.6428, 0.7744], ["O", 0.8765, 0.1895, 0.9139], ["Sc", 0.9772, 0.473, 0.7686], ["Sc", 0.9966, 0.1517, 0.9421], ["Sc", 0.7823, 0.4849, 0.8213], ["Nd", 0.9434, 0.4241, 0.8926], ["Sc", 0.6909, 0.4827, 0.9369], ["O", 0.1724, 0.332, 0.6347], ["O", 0.2208, 0.1829, 0.757], ["Sc", 0.214, 0.5057, 0.7147], ["O", 0.4884, 0.5044, 0.6357], ["N", 0.3494, 0.3077, 0.8671], ["Sc", 0.823, 0.7477, 0.877], ["O", 0.2487, 0.7619, 0.8529], ["O", 0.326, 0.4806, 0.6811], ["O", 0.6154, 0.3724, 0.8489], ["O", 0.6938, 0.3173, 0.91], ["O", 0.5192, 0.491, 0.9563], ["Sc", 0.2107, 0.5629, 0.9413], ["Sc", 0.769, 0.9813, 0.6614], ["Sc", 0.9531, 0.3375, 0.8287], ["O", 0.7147, 0.6503, 0.8413], ["O", 0.8096, 0.4034, 0.7408], ["O", 0.2419, 0.8511, 0.7978], ["Sc", 0.8529, 0.084, 0.8781]]}, "structure_after_r2scan": {"lattice_angstrom": [[9.567, 5.524, 0.0], [-9.567, 5.524, 0.0], [0.0, 0.0, 47.167]], "sites_fractional": [["Ga", 0.9943, 0.4973, 0.5955], ["Ga", 0.1609, 0.8325, 0.5961], ["Ga", 0.9958, 0.9982, 0.5874], ["Ga", 0.1621, 0.3304, 0.5951], ["Ga", 0.328, 0.664, 0.5952], ["Ga", 0.334, 0.1642, 0.5952], ["Ga", 0.4969, 0.4972, 0.5962], ["Ga", 0.6591, 0.8273, 0.5961], ["Ga", 0.4909, 0.9918, 0.5964], ["Ga", 0.6621, 0.3301, 0.5936], ["Ga", 0.8295, 0.6625, 0.5957], ["Ga", 0.8283, 0.1612, 0.5974], ["N", 0.1615, 0.665, 0.582], ["N", 0.3277, 0.9962, 0.5812], ["N", 0.1651, 0.1652, 0.5813], ["N", 0.3299, 0.4978, 0.5816], ["N", 0.495, 0.8291, 0.5815], ["N", 0.4969, 0.3333, 0.5808], ["N", 0.6636, 0.6633, 0.5822], ["N", 0.8263, 0.994, 0.5811], ["N", 0.661, 0.1598, 0.5824], ["N", 0.8307, 0.4979, 0.5809], ["N", 0.9949, 0.8302, 0.581], ["N", 0.9944, 0.3292, 0.5822], ["Ga", 0.1662, 0.6664, 0.5405], ["Ga", 0.333, 0.9995, 0.5402], ["Ga", 0.1688, 0.1686, 0.5393], ["Ga", 0.3336, 0.5004, 0.5403], ["Ga", 0.4991, 0.8331, 0.5403], ["Ga", 0.5, 0.3342, 0.5399], ["Ga", 0.6661, 0.666, 0.5406], ["Ga", 0.8301, 0.9993, 0.5394], ["Ga", 0.6656, 0.1652, 0.5407], ["Ga", 0.8334, 0.4998, 0.5399], ["Ga", 0.9996, 0.8309, 0.5392], ["Ga", 0.9989, 0.3329, 0.5406], ["N", 0.0, 0.5, 0.5262], ["N", 0.1667, 0.8333, 0.5262], ["N", 0.0, 0.0, 0.5262], ["N", 0.1667, 0.3333, 0.5262], ["N", 0.3333, 0.6667, 0.5262], ["N", 0.3333, 0.1667, 0.5262], ["N", 0.5, 0.5, 0.5262], ["N", 0.6667, 0.8333, 0.5262], ["N", 0.5, 0.0, 0.5262], ["N", 0.6667, 0.3333, 0.5262], ["N", 0.8333, 0.6667, 0.5262], ["N", 0.8333, 0.1667, 0.5262], ["Ga", 0.0, 0.5, 0.4847], ["Ga", 0.1667, 0.8333, 0.4847], ["Ga", 0.0, 0.0, 0.4847], ["Ga", 0.1667, 0.3333, 0.4847], ["Ga", 0.3333, 0.6667, 0.4847], ["Ga", 0.3333, 0.1667, 0.4847], ["Ga", 0.5, 0.5, 0.4847], ["Ga", 0.6667, 0.8333, 0.4847], ["Ga", 0.5, 0.0, 0.4847], ["Ga", 0.6667, 0.3333, 0.4847], ["Ga", 0.8333, 0.6667, 0.4847], ["Ga", 0.8333, 0.1667, 0.4847], ["N", 0.1667, 0.6667, 0.4712], ["N", 0.3333, 1.0, 0.4712], ["N", 0.1667, 0.1667, 0.4712], ["N", 0.3333, 0.5, 0.4712], ["N", 0.5, 0.8333, 0.4712], ["N", 0.5, 0.3333, 0.4712], ["N", 0.6667, 0.6667, 0.4712], ["N", 0.8333, 1.0, 0.4712], ["N", 0.6667, 0.1667, 0.4712], ["N", 0.8333, 0.5, 0.4712], ["N", 0.0, 0.8333, 0.4712], ["N", 1.0, 0.3333, 0.4712], ["Ga", 0.1667, 0.6667, 0.4297], ["Ga", 0.3333, 1.0, 0.4297], ["Ga", 0.1667, 0.1667, 0.4297], ["Ga", 0.3333, 0.5, 0.4297], ["Ga", 0.5, 0.8333, 0.4297], ["Ga", 0.5, 0.3333, 0.4297], ["Ga", 0.6667, 0.6667, 0.4297], ["Ga", 0.8333, 1.0, 0.4297], ["Ga", 0.6667, 0.1667, 0.4297], ["Ga", 0.8333, 0.5, 0.4297], ["Ga", 0.0, 0.8333, 0.4297], ["Ga", 1.0, 0.3333, 0.4297], ["N", 0.0, 0.5, 0.4161], ["N", 0.1667, 0.8333, 0.4161], ["N", 0.0, 0.0, 0.4161], ["N", 0.1667, 0.3333, 0.4161], ["N", 0.3333, 0.6667, 0.4161], ["N", 0.3333, 0.1667, 0.4161], ["N", 0.5, 0.5, 0.4161], ["N", 0.6667, 0.8333, 0.4161], ["N", 0.5, 0.0, 0.4161], ["N", 0.6667, 0.3333, 0.4161], ["N", 0.8333, 0.6667, 0.4161], ["N", 0.8333, 0.1667, 0.4161], ["Ga", 0.0, 0.5, 0.3746], ["Ga", 0.1667, 0.8333, 0.3746], ["Ga", 0.0, 0.0, 0.3746], ["Ga", 0.1667, 0.3333, 0.3746], ["Ga", 0.3333, 0.6667, 0.3746], ["Ga", 0.3333, 0.1667, 0.3746], ["Ga", 0.5, 0.5, 0.3746], ["Ga", 0.6667, 0.8333, 0.3746], ["Ga", 0.5, 0.0, 0.3746], ["Ga", 0.6667, 0.3333, 0.3746], ["Ga", 0.8333, 0.6667, 0.3746], ["Ga", 0.8333, 0.1667, 0.3746], ["N", 0.1667, 0.6667, 0.361], ["N", 0.3333, 1.0, 0.361], ["N", 0.1667, 0.1667, 0.361], ["N", 0.3333, 0.5, 0.361], ["N", 0.5, 0.8333, 0.361], ["N", 0.5, 0.3333, 0.361], ["N", 0.6667, 0.6667, 0.361], ["N", 0.8333, 1.0, 0.361], ["N", 0.6667, 0.1667, 0.361], ["N", 0.8333, 0.5, 0.361], ["N", 0.0, 0.8333, 0.361], ["N", 1.0, 0.3333, 0.361], ["H", 0.3333, 1.0, 0.3394], ["H", 0.1667, 0.1667, 0.3394], ["H", 0.3333, 0.5, 0.3394], ["H", 0.5, 0.8333, 0.3394], ["H", 0.6667, 0.6667, 0.3394], ["H", 0.6667, 0.1667, 0.3394], ["H", 0.8333, 0.5, 0.3394], ["H", 0.0, 0.8333, 0.3394], ["H", 1.0, 0.3333, 0.3394], ["Ga", 0.0048, 0.5018, 0.9977], ["Ga", 0.1694, 0.8335, 0.0019], ["Ga", 0.9981, 0.9953, 0.9971], ["Ga", 0.1702, 0.3376, 0.9999], ["Ga", 0.3441, 0.6752, 0.9971], ["Ga", 0.3364, 0.1724, 0.9986], ["Ga", 0.5038, 0.5014, 0.9962], ["Ga", 0.671, 0.8381, 0.0067], ["Ga", 0.5067, 0.0078, 0.998], ["Ga", 0.6727, 0.3385, 0.0012], ["Ga", 0.8369, 0.6665, 0.9999], ["Ga", 0.8388, 0.1699, 0.0034], ["N", 0.1735, 0.6684, 0.0131], ["N", 0.3393, 0.0058, 0.0125], ["N", 0.167, 0.1669, 0.0122], ["N", 0.3404, 0.5035, 0.0121], ["N", 0.5056, 0.8429, 0.0137], ["N", 0.5035, 0.3379, 0.0126], ["N", 0.6677, 0.6672, 0.0124], ["N", 0.8385, 0.0016, 0.0152], ["N", 0.6691, 0.1696, 0.0141], ["N", 0.8403, 0.5037, 0.0139], ["N", 0.0012, 0.8331, 0.0139], ["N", 0.0063, 0.3382, 0.0142], ["Ga", 0.1672, 0.6659, 0.0543], ["Ga", 0.3347, 0.0015, 0.0544], ["Ga", 0.1664, 0.1665, 0.054], ["Ga", 0.3346, 0.5006, 0.0539], ["Ga", 0.4984, 0.8345, 0.0553], ["Ga", 0.4999, 0.334, 0.0543], ["Ga", 0.6662, 0.6643, 0.0551], ["Ga", 0.8358, 0.0013, 0.0562], ["Ga", 0.6659, 0.1665, 0.0552], ["Ga", 0.8354, 0.5006, 0.0549], ["Ga", 1.0, 0.8337, 0.0549], ["Ga", 0.002, 0.3355, 0.0551], ["N", 0.0, 0.5, 0.0686], ["N", 0.1667, 0.8333, 0.0686], ["N", 0.0, 0.0, 0.0686], ["N", 0.1667, 0.3333, 0.0686], ["N", 0.3333, 0.6667, 0.0686], ["N", 0.3333, 0.1667, 0.0686], ["N", 0.5, 0.5, 0.0686], ["N", 0.6667, 0.8333, 0.0686], ["N", 0.5, 0.0, 0.0686], ["N", 0.6667, 0.3333, 0.0686], ["N", 0.8333, 0.6667, 0.0686], ["N", 0.8333, 0.1667, 0.0686], ["Ga", 0.0, 0.5, 0.1101], ["Ga", 0.1667, 0.8333, 0.1101], ["Ga", 0.0, 0.0, 0.1101], ["Ga", 0.1667, 0.3333, 0.1101], ["Ga", 0.3333, 0.6667, 0.1101], ["Ga", 0.3333, 0.1667, 0.1101], ["Ga", 0.5, 0.5, 0.1101], ["Ga", 0.6667, 0.8333, 0.1101], ["Ga", 0.5, 0.0, 0.1101], ["Ga", 0.6667, 0.3333, 0.1101], ["Ga", 0.8333, 0.6667, 0.1101], ["Ga", 0.8333, 0.1667, 0.1101], ["N", 0.1667, 0.6667, 0.1237], ["N", 0.3333, 1.0, 0.1237], ["N", 0.1667, 0.1667, 0.1237], ["N", 0.3333, 0.5, 0.1237], ["N", 0.5, 0.8333, 0.1237], ["N", 0.5, 0.3333, 0.1237], ["N", 0.6667, 0.6667, 0.1237], ["N", 0.8333, 1.0, 0.1237], ["N", 0.6667, 0.1667, 0.1237], ["N", 0.8333, 0.5, 0.1237], ["N", 0.0, 0.8333, 0.1237], ["N", 1.0, 0.3333, 0.1237], ["Ga", 0.1667, 0.6667, 0.1652], ["Ga", 0.3333, 1.0, 0.1652], ["Ga", 0.1667, 0.1667, 0.1652], ["Ga", 0.3333, 0.5, 0.1652], ["Ga", 0.5, 0.8333, 0.1652], ["Ga", 0.5, 0.3333, 0.1652], ["Ga", 0.6667, 0.6667, 0.1652], ["Ga", 0.8333, 1.0, 0.1652], ["Ga", 0.6667, 0.1667, 0.1652], ["Ga", 0.8333, 0.5, 0.1652], ["Ga", 0.0, 0.8333, 0.1652], ["Ga", 1.0, 0.3333, 0.1652], ["N", 0.0, 0.5, 0.1788], ["N", 0.1667, 0.8333, 0.1788], ["N", 0.0, 0.0, 0.1788], ["N", 0.1667, 0.3333, 0.1788], ["N", 0.3333, 0.6667, 0.1788], ["N", 0.3333, 0.1667, 0.1788], ["N", 0.5, 0.5, 0.1788], ["N", 0.6667, 0.8333, 0.1788], ["N", 0.5, 0.0, 0.1788], ["N", 0.6667, 0.3333, 0.1788], ["N", 0.8333, 0.6667, 0.1788], ["N", 0.8333, 0.1667, 0.1788], ["Ga", 0.0, 0.5, 0.2203], ["Ga", 0.1667, 0.8333, 0.2203], ["Ga", 0.0, 0.0, 0.2203], ["Ga", 0.1667, 0.3333, 0.2203], ["Ga", 0.3333, 0.6667, 0.2203], ["Ga", 0.3333, 0.1667, 0.2203], ["Ga", 0.5, 0.5, 0.2203], ["Ga", 0.6667, 0.8333, 0.2203], ["Ga", 0.5, 0.0, 0.2203], ["Ga", 0.6667, 0.3333, 0.2203], ["Ga", 0.8333, 0.6667, 0.2203], ["Ga", 0.8333, 0.1667, 0.2203], ["N", 0.1667, 0.6667, 0.2338], ["N", 0.3333, 1.0, 0.2338], ["N", 0.1667, 0.1667, 0.2338], ["N", 0.3333, 0.5, 0.2338], ["N", 0.5, 0.8333, 0.2338], ["N", 0.5, 0.3333, 0.2338], ["N", 0.6667, 0.6667, 0.2338], ["N", 0.8333, 1.0, 0.2338], ["N", 0.6667, 0.1667, 0.2338], ["N", 0.8333, 0.5, 0.2338], ["N", 0.0, 0.8333, 0.2338], ["N", 1.0, 0.3333, 0.2338], ["H", 0.3333, 1.0, 0.2555], ["H", 0.1667, 0.1667, 0.2555], ["H", 0.3333, 0.5, 0.2555], ["H", 0.5, 0.8333, 0.2555], ["H", 0.6667, 0.6667, 0.2555], ["H", 0.6667, 0.1667, 0.2555], ["H", 0.8333, 0.5, 0.2555], ["H", 0.0, 0.8333, 0.2555], ["H", 1.0, 0.3333, 0.2555], ["O", 0.6293, 0.5584, 0.9008], ["N", 0.9649, 0.9699, 0.958], ["O", 0.1338, 0.833, 0.69], ["N", 0.1192, 0.5073, 0.7985], ["Sc", 0.0842, 0.6545, 0.8178], ["O", 0.0287, 0.1034, 0.8617], ["Sc", 0.2335, 0.792, 0.72], ["Sc", 0.2822, 0.8203, 0.659], ["O", 0.883, 0.9039, 0.6792], ["O", 0.8299, 0.6554, 0.9607], ["O", 0.1852, 0.9317, 0.9092], ["O", 0.8265, 0.1227, 0.6345], ["O", 0.2019, 0.0767, 0.8249], ["O", 0.7281, 0.0793, 0.6954], ["Sc", 0.5647, 0.9243, 0.7171], ["O", 0.7471, 0.8631, 0.8903], ["Sc", 0.1384, 0.4723, 0.6557], ["Sc", 0.3264, 0.1546, 0.7267], ["O", 0.139, 0.8328, 0.6346], ["O", 0.7217, 0.3366, 0.6873], ["O", 0.1489, 0.6169, 0.9033], ["O", 0.0253, 0.3794, 0.6918], ["O", 0.0026, 0.839, 0.8577], ["Sc", 0.9865, 0.9724, 0.8269], ["Sc", 0.7098, 0.1955, 0.9427], ["O", 0.9105, 0.6079, 0.7921], ["O", 0.7724, 0.8968, 0.8144], ["Sc", 0.5179, 0.4861, 0.8644], ["Nd", 0.5173, 0.1585, 0.6633], ["Sc", 0.2049, 0.0988, 0.878], ["O", 0.616, 0.0747, 0.7529], ["O", 0.2923, 0.465, 0.7506], ["O", 0.8117, 0.6236, 0.6905], ["Sc", 0.9733, 0.7964, 0.6656], ["O", 0.9644, 0.2721, 0.7505], ["O", 0.0241, 0.4998, 0.9595], ["Sc", 0.8148, 0.4821, 0.6547], ["O", 0.1727, 0.3407, 0.9593], ["O", 0.3127, 0.6574, 0.6351], ["Sc", 0.2002, 0.0047, 0.7829], ["Sc", 0.4301, 0.9472, 0.7733], ["O", 0.8393, 0.1605, 0.9653], ["N", 0.7772, 0.1944, 0.8588], ["O", 0.5045, 0.3117, 0.7417], ["O", 0.3412, 0.18, 0.9585], ["O", 0.2361, 0.6571, 0.6873], ["O", 0.7619, 0.8873, 0.7454], ["O", 0.6593, 0.5982, 0.7398], ["Sc", 0.2623, 0.582, 0.8725], ["O", 0.9131, 0.6709, 0.9059], ["O", 0.9961, 0.9082, 0.7877], ["O", 0.8452, 0.6578, 0.6342], ["O", 0.3123, 0.3467, 0.8015], ["Sc", 0.4688, 0.4577, 0.7684], ["O", 0.5928, 0.7836, 0.6918], ["Nd", 0.5449, 0.6906, 0.9266], ["Sc", 0.3638, 0.936, 0.8312], ["Sc", 0.7479, 0.77, 0.7112], ["Sc", 0.6061, 0.2088, 0.8707], ["N", 0.3858, 0.6939, 0.9585], ["O", 0.4534, 0.9663, 0.6347], ["Sc", 0.6203, 0.2598, 0.7724], ["Sc", 0.4141, 0.25, 0.822], ["O", 0.0059, 0.1917, 0.8078], ["O", 0.3818, 0.234, 0.6882], ["O", 0.5151, 0.6417, 0.7887], ["Sc", 0.4739, 0.6544, 0.658], ["O", 0.1376, 0.5994, 0.7424], ["Sc", 0.3182, 0.3359, 0.9336], ["O", 0.6358, 0.8125, 0.6348], ["O", 0.1694, 0.8512, 0.9629], ["N", 0.1018, 0.4021, 0.8602], ["N", 0.7936, 0.3148, 0.7976], ["O", 0.4039, 0.7929, 0.7452], ["O", 0.1637, 0.1789, 0.9146], ["O", 0.3336, 0.5135, 0.9119], ["O", 0.6654, 0.3365, 0.6322], ["O", 0.9871, 0.4909, 0.6353], ["O", 0.2882, 0.971, 0.7455], ["Sc", 0.843, 0.2718, 0.7116], ["O", 0.6939, 0.346, 0.9626], ["Sc", 0.1775, 0.2922, 0.8393], ["Sc", 0.9968, 0.82, 0.9409], ["O", 0.4185, 0.94, 0.6939], ["Sc", 0.3287, 0.3251, 0.656], ["Nd", 0.7768, 0.7244, 0.781], ["O", 0.4544, 0.6321, 0.857], ["Sc", 0.3235, 0.0056, 0.9426], ["N", 0.4393, 0.1087, 0.7976], ["Nd", 0.7981, 0.0659, 0.7775], ["Sc", 0.1402, 0.2904, 0.7732], ["Sc", 0.6844, 0.4524, 0.7172], ["Sc", 0.1033, 0.7618, 0.8835], ["O", 0.9262, 0.5172, 0.8475], ["O", 0.4039, 0.0615, 0.8653], ["O", 0.487, 0.8731, 0.8104], ["O", 0.516, 0.0385, 0.9574], ["Sc", 0.5685, 0.7545, 0.824], ["O", 0.5919, 0.4157, 0.7937], ["O", 0.3509, 0.1827, 0.6333], ["Sc", 0.2942, 0.6234, 0.7734], ["O", 0.8761, 0.1874, 0.913], ["Sc", 0.9532, 0.4586, 0.7687], ["Sc", 0.999, 0.1535, 0.9412], ["Sc", 0.7592, 0.4706, 0.8211], ["Nd", 0.9321, 0.4097, 0.891], ["Sc", 0.7091, 0.4943, 0.9346], ["O", 0.1679, 0.3304, 0.6341], ["O", 0.1987, 0.1613, 0.7554], ["Sc", 0.2014, 0.4972, 0.7139], ["O", 0.4819, 0.5, 0.6357], ["N", 0.336, 0.2973, 0.8636], ["Sc", 0.8059, 0.7278, 0.8763], ["O", 0.2279, 0.7466, 0.8524], ["O", 0.3163, 0.4756, 0.6807], ["O", 0.5963, 0.3538, 0.8487], ["O", 0.6921, 0.312, 0.9087], ["O", 0.5237, 0.4962, 0.9556], ["Sc", 0.204, 0.5531, 0.9405], ["Sc", 0.7599, 0.9744, 0.6621], ["Sc", 0.9333, 0.3254, 0.8279], ["O", 0.7007, 0.633, 0.8397], ["O", 0.7897, 0.3891, 0.7404], ["O", 0.2281, 0.833, 0.7969], ["Sc", 0.8448, 0.0736, 0.8781]]}, "definitions": "The barrier for holes is the channel's valence edge less the insulator's, and that for electrons is the insulator's conduction edge less the channel's. By our own rule, the glass's valence edge passes over one filled level for every 20 anions, which in oxides usually puts it 0.2 to 0.7 eV under the highest, and with nitrogen can put it further. Its conduction edge passes over up to as many empty levels that are spread over fewer than ten atoms.", "run_times": ["r²SCAN and HSE06 on the channel's crystal in our DFT code (4 atoms): 11 s on 16 vCPUs (Intel Xeon).", "melt, quench and vibrations of the glass with PET-MAD, 6 runs (102 atoms): 1,463 to 1,666 s each on 4 vCPUs (AMD EPYC, Intel Xeon).", "r²SCAN relaxation of the glass in our DFT code, 6 runs (102 atoms): 196 to 900 s each on 16 vCPUs (AMD EPYC, Intel Xeon).", "levels of the glass in our DFT code, once with HSE06 and twice with dielectric-dependent PBE0, 6 runs (102 atoms): 392 to 574 s each on 16 vCPUs (Intel Xeon).", "melt and quench of the insulator on the channel with PET-MAD, 10 runs (293 atoms): 1,364 to 2,075 s each on 16 vCPUs (AMD EPYC).", "r²SCAN relaxation of the stack in our DFT code, 10 runs (383 atoms): 501 to 1,733 s each on 16 vCPUs (Intel Xeon)."]}